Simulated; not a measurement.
{"film": "amorphous In–Ga–Zn oxide (In:Ga:Zn = 2:1:1)", "defect": "one added H", "series": "Added H atoms in amorphous In–Ga–Zn oxide (In:Ga:Zn = 2:1:1), from site to site", "method": "Plane-wave PAW DFT in our DFT code, at the one k-point (¼, ¼, ¼) and at the film's own fixed lattice. r²SCAN found the structures, with the middle of a smooth cutoff at 330 eV in the searches and then at 540 eV. HSE06, DD-PBE0 and HISS are single points at those structures, at 510 eV. DD-PBE0 has 1/ε∞ = 0.267 of exact exchange, by the film's calculated ε∞, and HISS is a double range-separated hybrid. An even number of electrons was relaxed without spin, and then tested for a lower magnetic state in r²SCAN, but in the hybrids only at saddles with a narrow gap. \"HSE06, relaxed\" is no single point, but has each structure converged again in HSE06. At each charge DFT relaxed starting structures about the site, and for a full shell that stayed there a learned potential proposed more. The lowest form at the site was taken, which needn't be the lowest in the cell. Where hops were searched, it then settled, step by step, into any lower minimum that it reaches with its electrons kept, either over less than 0.2 eV or, if that minimum is no hop away, by a way no higher than its lowest hop. Values are for the settled form unless they say otherwise. H was searched throughout one sphere, of radius 3.5 Å about an O, so its forms lie at different places. At +1 it's a hydroxyl. At −1 it was searched as H⁻ on metal, and separately as a hydroxyl beside two electrons that metals trap within 4.2 Å of the H, and a level takes the lower of those in each method unless it says otherwise. That second search mostly began by drawing two metals together as the O between them made way. It had no learned potential, hops or settling, so how fast its form arises is unknown, and charge 0 wasn't started from it. A hop moves an O or H by over 1.5 Å to another site, or changes what an H is bonded to. It keeps any trapped electrons at every minimum and saddle on its way, and in r²SCAN has a barrier back of at least 0.15 eV. Its barrier is r²SCAN's highest saddle over the start, with no zero-point energy or correction for images. Where it has several, those within 0.1 eV of that one were tested too, and some lower ones, as where its prefactor is large. Its rate adds the waiting time over any of them that lengthens the wait by a quarter or more in some method. An untested one may still be the slowest. A rate is along that one way, and counts no time in any minimum but the start. A hop's end may fall further. A single hop may be undone, so these aren't the activation energies of diffusion. Climbing-image nudged elastic bands (NEBs) ran towards the likeliest neighbouring minima. A saddle was sought at each hump, and any that converged was relaxed down both sides, until saddles, or NEBs with no hump, joined the two ends, or a few rounds had run. The lowest hops found are given, with each sort of end in turn. Rates are from harmonic transition-state theory with quantum modes and no thermal expansion, times Skodje and Truhlar's tunnelling factor for a parabolic barrier. A prefactor is one saddle's rate divided by exp(−barrier/kT), so it includes the zero-point energy, which the barrier leaves out. Every method's rate has r²SCAN's prefactor, in which any other mode within 15 cm⁻¹ of zero counts as 15. The modes are the whole cell's, at the lower cutoff. Structures and charges are r²SCAN's. In, Ga and Zn count as bonded to O within 2.65, 2.35 and 2.5 Å, and to H within 2.45, 2.2 and 2.25. A bond to O is broken or made if it passes that by 0.15 Å on both sides. Coordinates are in Å from the O, the vacant site, the H or the middle of two H.", "film's_making": "The film is modelled by 8 cubic, periodic and stoichiometric cells of 171 atoms, with no surface and no hydrogen of their own. A learned potential cooled each from a melt, at 10 K/ps from 1,900 to 700 K, at no pressure. r²SCAN relaxed the cells to zero pressure, though a cube keeps a shear stress of about 1 GPa, and aged them: it put a vacancy (neutral, and +2) or a proton at each O, or a hydride beside each metal atom, relaxed, undid that and relaxed again, and kept any form that was over 0.04 eV lower with no O–O or metal–metal bond. A wider search can still find lower ones. A sputtered or ALD film isn't made so, and its structure may differ.", "known_errors": "At 34 sites r²SCAN's search was repeated with twice the effort and another seed. Of their 50 lowest barriers, 37 stayed within 0.05 eV. The rest moved by a median of 24%, and three several-fold, mostly as the defect began in another form. At the full cutoff and with opposite finite differences, 12 hops' r²SCAN prefactors moved by 0.08 of a decade (root mean square; 20%), but the harmonic approximation itself wasn't tested. Converged again in cells eight times as large, in r²SCAN at the lower cutoff, 61 barriers moved by 0.10 eV (root mean square; 12% of their mean), and most where the defect rearranges the film widely. Nine more had saddles whose filled level lay over r²SCAN's conduction edge or within 0.3 eV of it, and at least four of those ionised. Even with their electrons kept at the defect, the nine fell by 25% on average (17% in HSE06 at those structures), and two by over 75%. At the same structures, 31 r²SCAN barriers differed in VASP by 0.05 eV (root mean square; 6%). Against the RPA at the same structures, 36 barriers of defects with H were on average 12% lower in r²SCAN, and 7 to 8% in HSE06 and DD-PBE0, while HISS's scattered by 12%. For 24 of bare vacancies, the root mean square difference was 5% in HSE06 and DD-PBE0, 10% in r²SCAN and 14% in HISS. ", "lab_check": "We found no measurement of single hops in a film, or of H⁻'s, so only H⁺'s long-range diffusion was tested. For H⁺ in crystalline In₂O₃, HSE06's diffusivity at 450 °C was 6 times the measured one, within our bar of 30 times, but its activation energy was 44% (0.21 eV) too high, which misses our bar of 25%. In amorphous InGaZnO₄, HSE06's diffusivity (a geometric mean of eight cells) was off from four measured ones by a factor of 12 (from the logarithms' root mean square), within the bar of 30, being about 12 times too low at 100 °C and 19 times too high at 400. Its activation energy was 54% (0.44 eV) over the slope through those four, which misses the bar of 25%, and the other methods' were 46 to 68% over. The search was widened after the first comparison, in which HSE06 had a factor of 14 and 61%. The four are from one study, by way of a later paper's figure, of films rich in H whose ratio we took to be 1:1:1, and don't lie on one line: deuterium's slope up to 200 °C is 0.89 eV, and H's from 300 °C is 1.29. In crystalline ZnO, where we set no bar as measured slopes disagree, HSE06's diffusivity at 300 °C was about 85 times two measured ones, which traps may lower. Models of films' anneals and transistors' drift that were built on like calculations have missed their tests against measurements.", "cell": {"atoms": "In36 Ga18 Zn18 O99", "side_Å": 13.0, "film's_density_g/cm³": 6.1}, "site": "cell 3, site 146, an O that was chosen at random, apart from its cell's others", "charges": [{"charge": "+1", "start": {"hydrogen_is": "a hydroxyl", "hydrogen": [{"nearest_O_Å": 0.997, "next_O_Å": 1.73, "between_those_O_Å": 2.72, "nearest_O's_metals": "Zn at 2.06 Å (5 O), Ga at 2.08 Å (5 O), In at 2.12 Å (6 O)", "Bader_charge_e": 0.62}]}, "search": "31 relaxations at neighbouring places, 65 NEBs and 70 saddles", "hops": [{"hop": "the proton moves to another O", "saddles_on_the_way": 1, "H_moves_Å": [1.7], "film's_change": {"furthest_move": "O by 0.94 Å", "move_over_0.5_Å": "1 O", "bonds_broken": "1 In–O", "bonds_made": "1 Zn–O"}, "saddle": {"its_unstable_mode_moves_most": "H", "hydrogen": [{"nearest_O_Å": 1.178, "next_O_Å": 1.28, "between_those_O_Å": 2.36, "nearest_O's_metals": "Ga at 1.94 Å (5 O), In at 2.21 Å (6 O), In at 2.47 Å (6 O), In at 2.51 Å (5 O)", "Bader_charge_e": 0.61}], "atoms_within_3.5_Å_of_the_moving_H_xyz": "H 0.00 0.00 0.00; O -0.93 0.18 0.70; O 0.69 0.42 -0.99; Ga -0.69 1.80 -0.35; Zn -0.05 -0.74 -2.42; In -0.16 -1.14 2.30; O 1.14 -2.17 0.99; O -1.29 -1.83 -1.48; O -1.76 1.26 -1.75; In -2.71 -0.45 -0.95; O 0.97 0.65 2.84; O 0.47 3.03 0.40; In 2.71 0.82 -1.33; In -0.08 -3.24 -0.40; O -1.43 -2.69 1.46", "imaginary_wavenumber_cm⁻¹": 957}, "end": {"hydrogen_is": "a hydroxyl", "hydrogen": [{"nearest_O_Å": 1.004, "next_O_Å": 1.66, "between_those_O_Å": 2.65, "nearest_O's_metals": "Ga at 1.92 Å (5 O), In at 2.24 Å (6 O), In at 2.49 Å (6 O)", "Bader_charge_e": 0.6}]}, "end_over_the_start_eV": {"r²SCAN": 0.53, "HSE06": 0.46, "DD-PBE0": 0.44, "HISS": 0.35, "HSE06, relaxed": 0.46}, "barrier_eV": {"r²SCAN": 0.86, "HSE06": 0.87, "DD-PBE0": 0.88, "HISS": 0.91, "HSE06, relaxed": 0.88}, "barrier's_range_across_methods": {"eV": 0.06, "percent_of_their_mean": 6}, "zero-point_change_eV": -0.13, "rates": {"100 °C": {"prefactor_THz": 580.0, "log10_of_the_rate_per_second": {"r²SCAN": 3.2, "HSE06": 3.0, "DD-PBE0": 2.9, "HISS": 2.4, "HSE06, relaxed": 2.9}, "range_in_decades": 0.8, "H's_rate_over_D's": 4.5}, "250 °C": {"prefactor_THz": 170.0, "log10_of_the_rate_per_second": {"r²SCAN": 6.0, "HSE06": 5.8, "DD-PBE0": 5.7, "HISS": 5.4, "HSE06, relaxed": 5.8}, "range_in_decades": 0.5, "H's_rate_over_D's": 2.8}, "400 °C": {"prefactor_THz": 93.0, "log10_of_the_rate_per_second": {"r²SCAN": 7.6, "HSE06": 7.4, "DD-PBE0": 7.4, "HISS": 7.1, "HSE06, relaxed": 7.4}, "range_in_decades": 0.4, "H's_rate_over_D's": 2.2}}}, {"hop": "the proton moves to another O", "saddles_on_the_way": 2, "at_the_highest": "H turns on its O", "H_moves_Å": [2.98], "film's_change": {"furthest_move": "Zn by 1.69 Å", "move_over_0.5_Å": "2 Zn and 4 O", "bonds_broken": "1 Ga–O and 2 Zn–O", "bonds_made": "2 Zn–O"}, "saddle": {"its_unstable_mode_moves_most": "H", "hydrogen": [{"nearest_O_Å": 0.965, "next_O_Å": 1.96, "between_those_O_Å": 2.88, "nearest_O's_metals": "Zn at 2.00 Å (4 O), In at 2.09 Å (6 O)", "Bader_charge_e": 0.54}], "atoms_within_3.5_Å_of_the_moving_H_xyz": "H 0.00 0.00 0.00; O 0.70 -0.66 0.07; O -1.73 0.79 -0.45; Zn -0.29 -1.64 -1.37; Ga -1.14 1.44 1.17; O -1.37 -0.15 2.06; In 2.58 0.18 -0.20; O -0.16 -0.21 -2.76; O -1.56 -2.42 -0.20; Zn 0.56 1.75 -2.26; In -2.83 -0.89 0.36; O 1.88 2.16 -0.85; O 0.21 2.55 1.65", "imaginary_wavenumber_cm⁻¹": 182}, "end": {"hydrogen_is": "a hydroxyl", "hydrogen": [{"nearest_O_Å": 1.039, "next_O_Å": 1.51, "between_those_O_Å": 2.54, "nearest_O's_metals": "Zn at 2.04 Å (4 O), In at 2.07 Å (5 O), Zn at 2.14 Å (4 O)", "Bader_charge_e": 0.65}]}, "end_over_the_start_eV": {"r²SCAN": 0.45, "HSE06": 0.36, "DD-PBE0": 0.34, "HISS": 0.19, "HSE06, relaxed": 0.38}, "barrier_eV": {"r²SCAN": 1.0, "HSE06": 1.04, "DD-PBE0": 1.05, "HISS": 1.11, "HSE06, relaxed": 1.05}, "barrier's_range_across_methods": {"eV": 0.11, "percent_of_their_mean": 10}, "zero-point_change_eV": -0.03, "rates": {"100 °C": {"prefactor_THz": 13.0, "log10_of_the_rate_per_second": {"r²SCAN": -0.4, "HSE06": -1.0, "DD-PBE0": -1.1, "HISS": -1.9, "HSE06, relaxed": -1.0}, "range_in_decades": 1.4, "H's_rate_over_D's": 1.1}, "250 °C": {"prefactor_THz": 13.0, "log10_of_the_rate_per_second": {"r²SCAN": 3.5, "HSE06": 3.1, "DD-PBE0": 3.0, "HISS": 2.4, "HSE06, relaxed": 3.0}, "range_in_decades": 1.0, "H's_rate_over_D's": 1.1}, "400 °C": {"prefactor_THz": 14.0, "log10_of_the_rate_per_second": {"r²SCAN": 5.6, "HSE06": 5.3, "DD-PBE0": 5.3, "HISS": 4.8, "HSE06, relaxed": 5.3}, "range_in_decades": 0.8, "H's_rate_over_D's": 1.1}}}, {"hop": "the proton moves to another O", "saddles_on_the_way": 2, "H_moves_Å": [2.88], "film's_change": {"furthest_move": "O by 0.89 Å", "move_over_0.5_Å": "2 O, 1 In and 1 Zn", "bonds_broken": "2 In–O", "bonds_made": "1 In–O and 1 Zn–O"}, "saddle": {"its_unstable_mode_moves_most": "H", "hydrogen": [{"nearest_O_Å": 1.141, "next_O_Å": 1.29, "between_those_O_Å": 2.4, "nearest_O's_metals": "Ga at 1.99 Å (5 O), Zn at 1.99 Å (4 O), In at 2.15 Å (6 O)", "Bader_charge_e": 0.58}], "atoms_within_3.5_Å_of_the_moving_H_xyz": "H 0.00 0.00 0.00; O -0.25 -1.02 0.45; O 0.69 0.98 -0.49; In 1.87 -0.88 0.09; Ga -1.73 -0.02 1.35; Zn -0.31 0.68 -2.10; O -0.63 1.34 2.00; Zn 0.55 2.48 0.71; Zn -1.13 -2.27 -0.83; O -2.75 -0.49 -0.16; O -0.99 -1.24 -2.50; O 1.81 -1.24 -2.02; O 2.30 -0.36 2.13", "imaginary_wavenumber_cm⁻¹": 481}, "end": {"hydrogen_is": "a hydroxyl", "hydrogen": [{"nearest_O_Å": 0.98, "next_O_Å": 1.76, "between_those_O_Å": 2.63, "nearest_O's_metals": "Zn at 1.97 Å (4 O), Zn at 1.98 Å (4 O), In at 2.44 Å (6 O)", "Bader_charge_e": 0.57}]}, "end_over_the_start_eV": {"r²SCAN": 0.79, "HSE06": 0.79, "DD-PBE0": 0.8, "HISS": 0.86, "HSE06, relaxed": 0.8}, "barrier_eV": {"r²SCAN": 1.06, "HSE06": 1.07, "DD-PBE0": 1.08, "HISS": 1.16, "HSE06, relaxed": 1.08}, "barrier's_range_across_methods": {"eV": 0.1, "percent_of_their_mean": 9}, "zero-point_change_eV": -0.1, "other_saddles_that_slow_it": [{"over_r²SCAN's_highest_eV": {"r²SCAN": -0.06, "HSE06": -0.03, "DD-PBE0": -0.03, "HISS": -0.05}, "imaginary_wavenumber_cm⁻¹": 182, "zero-point_change_eV": -0.03, "prefactor_THz": {"100 °C": 13.0, "250 °C": 13.0, "400 °C": 14.0}}], "rates": {"100 °C": {"prefactor_THz": 44.0, "log10_of_the_rate_per_second": {"r²SCAN": -0.9, "HSE06": -1.2, "DD-PBE0": -1.3, "HISS": -2.2, "HSE06, relaxed": -1.4}, "range_in_decades": 1.4, "H's_rate_over_D's": 2.1}, "250 °C": {"prefactor_THz": 20.0, "log10_of_the_rate_per_second": {"r²SCAN": 2.9, "HSE06": 2.7, "DD-PBE0": 2.6, "HISS": 2.0, "HSE06, relaxed": 2.6}, "range_in_decades": 1.0, "H's_rate_over_D's": 1.8}, "400 °C": {"prefactor_THz": 13.0, "log10_of_the_rate_per_second": {"r²SCAN": 5.0, "HSE06": 4.9, "DD-PBE0": 4.8, "HISS": 4.3, "HSE06, relaxed": 4.8}, "range_in_decades": 0.7, "H's_rate_over_D's": 1.6}}, "notes": ["Its rates, and H's over D's (in r²SCAN), count the other saddle given too, while the barrier and the prefactor beside them are those of r²SCAN's highest alone. A height over it is from single points at both saddles, as the search left them, with spin tested only at a narrow gap. Relaxed HSE06 takes HSE06's."]}], "notes": ["It also shifts to and from a neighbouring place, over less than 0.2 eV and with too low a barrier back to count as a hop."]}, {"charge": "−1", "start": {"hydrogen_is": "H on metal", "hydrogen": [{"nearest_O_Å": 2.546, "its_metals": "Zn at 1.61 Å (3 O), Zn at 1.73 Å (3 O)", "Bader_charge_e": -0.44}]}, "search": "62 relaxations at neighbouring places, 40 NEBs and 40 saddles", "ionising": "It can give electrons to the conduction band, as it becomes a hydroxyl. In r²SCAN the lowest such way found has its top 1.37 eV over the start. That is only an upper bound, and has no rate, since the band lies well over its true edge at this k-point.", "hops": [{"hop": "H moves among the metals", "saddles_on_the_way": 1, "H_moves_Å": [2.47], "film's_change": {"furthest_move": "O by 1.59 Å", "move_over_0.5_Å": "5 O, 1 Zn, 1 In and 1 Ga", "bonds_broken": "5 In–O, 1 Ga–O and 3 Zn–O", "bonds_made": "4 In–O, 1 Ga–O and 4 Zn–O"}, "saddle": {"its_unstable_mode_moves_most": "H", "hydrogen": [{"nearest_O_Å": 2.341, "its_metals": "Zn at 1.57 Å (3 O), Zn at 1.65 Å (3 O)", "Bader_charge_e": -0.41}], "atoms_within_3.5_Å_of_the_moving_H_xyz": "H 0.00 0.00 0.00; Zn 0.66 -1.42 0.00; Zn 0.08 1.53 -0.62; O -1.06 -0.77 1.94; O -1.78 1.58 -0.23; O 1.77 -0.74 -1.58; Ga -2.12 0.65 1.33; O 1.69 2.22 0.22; Zn 2.78 0.77 -0.81; O -2.84 -1.03 -0.20; O -0.46 -3.07 -0.29; Zn -1.88 -2.32 1.02; Ga -2.42 -0.68 -1.95; O 2.17 -2.43 0.64; O 0.74 2.13 -2.45; O -1.06 -0.23 -3.18", "imaginary_wavenumber_cm⁻¹": 229}, "end": {"hydrogen_is": "H on metal", "hydrogen": [{"nearest_O_Å": 2.371, "its_metals": "Ga at 1.79 Å (4 O), Zn at 1.85 Å (3 O), Zn at 1.95 Å (4 O)", "Bader_charge_e": -0.47}]}, "end_over_the_start_eV": {"r²SCAN": 0.56, "HSE06": 0.67, "DD-PBE0": 0.7, "HISS": 0.94, "HSE06, relaxed": 0.71}, "barrier_eV": {"r²SCAN": 0.71, "HSE06": 0.73}, "barrier's_range_across_methods": {"eV": 0.03, "percent_of_their_mean": 4}, "zero-point_change_eV": 0.0, "rates": {"100 °C": {"prefactor_THz": 16.0, "log10_of_the_rate_per_second": {"r²SCAN": 3.6, "HSE06": 3.3, "DD-PBE0": 3.3, "HISS": 3.3, "HSE06, relaxed": 3.2}, "range_in_decades": 0.4, "H's_rate_over_D's": 1.2}, "250 °C": {"prefactor_THz": 18.0, "log10_of_the_rate_per_second": {"r²SCAN": 6.4, "HSE06": 6.2, "DD-PBE0": 6.2, "HISS": 6.2, "HSE06, relaxed": 6.1}, "range_in_decades": 0.3, "H's_rate_over_D's": 1.2}, "400 °C": {"prefactor_THz": 19.0, "log10_of_the_rate_per_second": {"r²SCAN": 7.9, "HSE06": 7.8, "DD-PBE0": 7.8, "HISS": 7.8, "HSE06, relaxed": 7.7}, "range_in_decades": 0.2, "H's_rate_over_D's": 1.2}}, "notes": ["In DD-PBE0, HISS and relaxed HSE06 there is little or no barrier back, so the end wouldn't last."]}, {"hop": "from H on metal to a hydroxyl", "saddles_on_the_way": 1, "H_moves_Å": [0.9], "film's_change": {"furthest_move": "O by 0.91 Å", "move_over_0.5_Å": "5 O, 1 In and 3 Zn", "bonds_broken": "3 In–O, 1 Ga–O and 4 Zn–O", "bonds_made": "3 In–O and 1 Zn–O"}, "saddle": {"its_unstable_mode_moves_most": "H", "hydrogen": [{"nearest_O_Å": 1.339, "next_O_Å": 2.65, "between_those_O_Å": 3.04, "nearest_O's_metals": "Ga at 1.90 Å (4 O), Zn at 2.04 Å (4 O), In at 2.15 Å (5 O)", "its_metals": "Zn at 1.76 Å (3 O), Zn at 1.83 Å (2 O)", "Bader_charge_e": 0.04}], "atoms_within_3.5_Å_of_the_moving_H_xyz": "H 0.00 0.00 0.00; O -1.05 -0.23 0.79; Zn 0.92 -0.91 -1.20; Zn 0.63 1.46 -0.90; Ga -2.02 1.30 0.19; Zn -1.79 -1.78 -0.32; O -1.20 1.97 -1.30; In -0.38 0.42 2.73; O -0.31 -2.49 -1.58; O -1.33 2.17 1.79; O -2.72 -0.48 -1.51; O 2.42 -2.01 -0.75; O 1.85 -0.16 -2.79", "imaginary_wavenumber_cm⁻¹": 1079}, "end": {"hydrogen_is": "a hydroxyl", "hydrogen": [{"nearest_O_Å": 1.016, "next_O_Å": 2.82, "between_those_O_Å": 3.09, "nearest_O's_metals": "Ga at 1.96 Å (4 O), Zn at 2.15 Å (4 O), In at 2.22 Å (5 O)", "Bader_charge_e": 0.44}], "trapped_electrons": {"of_the_highest_filled_level": "Zn with 2 O has 17% (and gains 0.49 e), Zn with 3 O has 15% (and gains 0.47 e)", "closest_of_those_metals": "Zn–Zn at 2.38 Å, against 3.06 in the perfect film"}}, "end_over_the_start_eV": {"r²SCAN": 1.02, "HSE06": 1.07, "DD-PBE0": 1.1, "HISS": 1.2, "HSE06, relaxed": 1.06}, "barrier_eV": {"r²SCAN": 1.25, "HSE06": 1.33, "DD-PBE0": 1.36, "HISS": 1.42, "HSE06, relaxed": 1.34}, "barrier's_range_across_methods": {"eV": 0.17, "percent_of_their_mean": 13}, "zero-point_change_eV": -0.07, "rates": {"100 °C": {"prefactor_THz": 650.0, "log10_of_the_rate_per_second": {"HSE06": -3.2, "DD-PBE0": -3.5, "HISS": -4.4, "HSE06, relaxed": -3.3}, "range_in_decades": 1.2, "H's_rate_over_D's": 2.8}, "250 °C": {"prefactor_THz": 310.0, "log10_of_the_rate_per_second": {"HSE06": 1.6, "DD-PBE0": 1.4, "HISS": 0.8, "HSE06, relaxed": 1.6}, "range_in_decades": 0.9, "H's_rate_over_D's": 2.0}, "400 °C": {"prefactor_THz": 230.0, "log10_of_the_rate_per_second": {"HSE06": 4.4, "DD-PBE0": 4.2, "HISS": 3.7, "HSE06, relaxed": 4.3}, "range_in_decades": 0.7, "H's_rate_over_D's": 1.7}}, "notes": ["At the saddle, in r²SCAN, the highest filled level lies over the conduction edge or within 0.3 eV of it, so in a larger cell the band may take its electrons.", "At the end, in r²SCAN and HSE06, the highest filled level lies over the conduction edge or within 0.3 eV of it, so in a larger cell the band may take its electrons."]}]}], "note_on_the_runs": "A run of rough relaxations has up to four, with the time of all and the steps of the longest.", "run_times": ["rough r²SCAN relaxations of a search, in our DFT code, 27 runs (172 atoms): 123 to 685 s each on 8 vCPUs (AMD EPYC).", "rough r²SCAN bands, with their saddles and descents, in our DFT code, 105 runs (172 atoms): 114 to 3,602 s each on 8 vCPUs (AMD EPYC, Intel Xeon).", "r²SCAN saddle search and single point, in our DFT code, 6 runs (172 atoms): 257 to 468 s each on 8 vCPUs (AMD EPYC).", "single points in HSE06, DD-PBE0, HISS, with the search for lower states, in our DFT code (172 atoms): 52 s on one H100.", "HSE06 saddle search and single point, in our DFT code, 5 runs (172 atoms): 30 to 40 s each on one H200.", "r²SCAN relaxation and single point, in our DFT code, 5 runs (172 atoms): 225 to 351 s each on 8 vCPUs (AMD EPYC).", "single points in HSE06, DD-PBE0, HISS, with the search for lower states, in our DFT code, 9 runs (172 atoms): 41 to 97 s each on one H200.", "HSE06 relaxation and single point, in our DFT code, 5 runs (172 atoms): 22 to 35 s each on one H200.", "the whole cell's rough r²SCAN force constants, by finite differences, in our DFT code, 7 runs (172 atoms): 189 to 226 s each on one H200.", "single points in r²SCAN, HSE06, DD-PBE0, HISS, with the search for lower states, in our DFT code, 2 runs (172 atoms): 55 to 57 s each on one H100."]}